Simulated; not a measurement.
{"formula": "Cu2(PO4)F", "space_group": "C2/c", "property": "vacancy", "of": {"defect": "F vacancy", "charge": 0}, "method": {"name": "r²SCAN supercell, relaxed in a fixed cell", "program": "dft", "known_error": "In 25 pure metals the vacancy's energy was 0.3 eV from the measured one on average and up to 1.1 eV off, and five vacancies other than O's in compounds with a gap were 0.2 to 1.1 eV too low; no alloy or metallic compound was checked, and of magnetic compounds only two oxides, whose O vacancies were 0.3 and 0.9 eV too high."}, "notes": ["It is in an antiferromagnetic supercell of 128 atoms that repeats every 11.7 Å.", "In the compound the chemical potential of F is at most its element's, and wherever it is lower, the vacancy costs less by as much.", "This functional tends to spread electrons that may really be localised, with a distortion and a deep level, and no starting structure was made to localise a single one.", "Only the neutral defect was calculated, though in a crystal with a gap a charged one may cost less.", "The remaining notes are on the crystal's structure and ground state.", "r²SCAN can choose the wrong magnetic order, or give one to a crystal that really has none."], "caution": "The crystal's structure or ground state is in some doubt; see the notes after the results.", "structure": {"cell": {"a": 12.71, "b": 6.179, "c": 10.051, "beta": 119.2}, "sites": [["Cu", "8f", 0.0618, 0.2422, 0.0026], ["Cu", "8f", 0.1524, 0.3832, 0.3489], ["P", "8f", 0.1717, 0.1082, 0.8013], ["O", "8f", 0.0769, 0.0738, 0.6349], ["O", "8f", 0.137, 0.3046, 0.8679], ["O", "8f", 0.1824, 0.0853, 0.402], ["O", "8f", 0.2041, 0.3466, 0.1889], ["F", "8f", 0.0256, 0.3794, 0.4042]], "relaxed_in": "r²SCAN", "starting_structure": "a measured one from the Crystallography Open Database"}, "values": {"formation_energy_with_its_atom_put_in_its_element_eV": 2.95, "the_same_with_no_atom_moved_eV": 3.49, "element_as": "F₂ molecules", "change_of_net_moment_muB": null}, "ground_state": {"method": "r²SCAN", "program": "dft", "energy_above_hull_meV_per_atom": 0, "magnetic_order": "antiferromagnetic"}, "notes_on_the_results": {"notes": ["A magnetic order or a slight distortion makes its F atoms unlike, and this is the cheapest that was calculated.", "Relaxing moves the nearest atoms: 2 Cu by 0.06 Å inwards on average. The distances that shorten by 0.4 Å or more, to under 3.6 Å, are 2 Cu–F from 2.46 to 1.97 Å, 1 Cu–F from 4.34 to 3.51 Å, 1 F–P from 3.81 to 3.40 Å, 1 F–O from 3.13 to 2.69 Å, 2 F–O from 3.43 to 2.86 Å, 1 F–O from 3.57 to 2.95 Å and 1 more, which may include new bonds. Further out, 2 F move by 0.7 to 0.9 Å.", "It has no net moment in this cell, where both spins share an odd number of electrons equally, though a lone vacancy would have at least one unpaired. The crystal's gap in r²SCAN is 1.16 eV, and the vacancy leaves 1.0 electrons in the conduction band or near it. In so small a cell, the vacancy's energy can lie 0.5 eV from a lone one's.", "A learned potential (PET-OMat) gave DFT its first guesses, and found no other low minimum by pushing the atoms around this vacancy. From the undistorted crystal, DFT reached the same energy. Also relaxed: another F, 0.01 eV higher (its largest move is F's 0.91 Å, its shortest new contact is Cu–F at 1.94 Å and its highest filled level lies about 1.1 eV above the valence band).", "The remaining notes are on the crystal's structure and ground state.", "Without a U, the gap in r²SCAN of a compound with moments on an open d shell can be several times too narrow."]}, "run_times": {"this_property": ["The learned potential PET-OMat, relaxations of a supercell with a vacancy (127 atoms, 2 defect positions): 7.0 min on 16 vCPUs (AMD EPYC).", "r²SCAN relaxation in a fixed cell, 6 runs (8 k-points, spin-polarised): from 2.0 min (128 atoms, 6 steps) to 4.4 min (127 atoms, 8 steps) on 16 vCPUs (AMD EPYC), summing to 18 min.", "r²SCAN single point, 14 runs (spin-polarised): from 34 s (64 atoms, 16 k-points) to 5.2 min (127 atoms, 18 k-points) on 16 vCPUs (AMD EPYC), summing to 31 min.", "Together these used 15 vCPU-hours.", "Its runs, timed or not, include those on the perfect crystal, but not any shared ones behind its element's energy."]}}